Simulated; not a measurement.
{"step": "CHCHNH* → CHCHN* + H*", "face": "NiAl(100)", "about": "Part of a network of reactions for the thermal atomic layer deposition of NiAl on itself. The slab was cut from the crystal at rev-vdW-DF2's lattice (a = 2.881 Å), and is 8.6 Å thick, with its lowest 57% of atoms held and Al outermost. In rev-vdW-DF2 its surface energy is 26% above that of the lowest face that was tried, (110), at chemical potentials midway between those of the film's equilibria with its two neighbouring solids. In rev-vdW-DF2's tests of this slab with Cl, CO and an adatom, a finer k-mesh than the energies' moved an energy of adsorption by up to 0.02 eV (1.4%), a wider cell (where the site was the same) by 0.007 eV (0.4%), and more held layers by 0.03 eV (1.9%), where the percentages are of those energies' mean size.", "method": "Plane-wave PAW DFT in our DFT code. rev-vdW-DF2 made the structures and vibrations, from starts that learned potentials proposed, and r²SCAN+rVV10, optB88-vdW and RPBE are single points on those structures. optB88-vdW is close kin to rev-vdW-DF2, so their agreement shows little, and RPBE has no dispersion, so it binds large fragments too weakly. A star marks what is adsorbed. Each fragment is alone in its cell on a clean face, where a film that grows is crowded and rough. Energies are electronic, with no zero-point energy unless they say so. The slab is Al48Ni36, with its lowest 48 atoms held, in a cell of 1.00 nm² by 25 Å, with a dipole correction. Its k-mesh is 2×2 shifted for structures and 3×3 shifted for energies, which are extrapolated from a Gaussian smearing of 0.2 eV. Each energy had a search for lower electronic states. rev-vdW-DF2's also tested for a magnet, and the other methods have spin only where it found one. Wavenumbers are with the slab held still, so by the reduced mass the stretch of a bond to one of its atoms is too low, by up to about half where that atom is much the lighter. Reactants and products are each at their lowest found, and apart, from runs that aren't among those timed here. Atoms count as bonded within 1.22 times the sum of their covalent radii plus 0.1 Å, and hollows of different stacking aren't told apart.", "search": "The learned potential PET-MAD began 18 scans and 40 guesses with the bonds half made, and refined the lowest, which it also tried at 24 other places. Another learned potential climbed from 32 copies of the lowest tops. DFT tried 2 of the lowest paths, and a lower one may exist. Moves between sites and conformers are taken to be faster than the step. One calculator jumped between all these structures, which is the likely cause of any warning on its trajectory's energy.", "known_errors": ["Against 15 barriers of small molecules on Ru, Rh, Ir and NiAl, derived from measurements (three are those of functionals that match molecular beams, one of them RPBE), the mean absolute error was 0.41 eV (46% of the mean size) in rev-vdW-DF2, 0.50 (55%) in r²SCAN+rVV10, 0.35 (39%) in optB88-vdW and 0.16 (18%) in RPBE. On average rev-vdW-DF2 put the 7 from the gas 0.56 eV (77%) too low, the 5 splittings on the surface 0.29 eV (31%) too low and the 3 recombinations 0.28 eV (22%) too high. In rev-vdW-DF2, 29 differences between them of over 0.2 eV (0.87 on average) were 58% off, and 86% had the right sign. So rev-vdW-DF2 missed our pass mark (0.2 eV and 25%, with differences under 50% off and 85% right in sign). RPBE met it. Trends between faces are barely tested. No measured case had a halogen, a precursor or a large ligand, or was on Mo or a silicide.", "A random 162 steps were searched again on PET-MAD alone, about three times as hard and from another seed. In rev-vdW-DF2 its top was over 0.1 eV lower (about 14% of a typical barrier) in 24, and that much higher in 11. Only 10 of the lower ones were converged saddles that lead to the products, and those were at most 0.5 eV lower.", "As a test of the program alone, VASP made r²SCAN+rVV10 single points on the same structures for 1099 steps of smaller fragments without spin. Its barriers differed from our DFT code's by a mean 0.004 eV (0.6% of their mean size), and by at most 0.03."], "outcome": "The top is a saddle that was converged on DFT's forces, with a negative curvature along its mode. DFT relaxations from its two sides gave the structures before and after it. Those could stop at 0.05 eV/Å, so either may be a shelf and no true minimum.", "top_above_the_reactants_eV": {"rev-vdW-DF2": 1.35, "r²SCAN+rVV10": 1.48, "optB88-vdW": 1.35, "RPBE": 1.4, "range": "0.13 eV, 9% of their mean size (0.13 eV without RPBE)"}, "reaction_energy_eV": {"rev-vdW-DF2": -0.2, "r²SCAN+rVV10": -0.18, "optB88-vdW": -0.3, "RPBE": -0.14, "range": "0.16 eV, 78% of their mean size (0.12 eV without RPBE)", "signs": "agree"}, "rates": {"about": "By transition-state theory, at kT/h over the highest in free energy of the top and the two sides, with no tunnelling, diffusion or count of equivalent paths. Where two fragments meet, a constant is per site, and is to be multiplied by both coverages. The adsorbate's atoms vibrate harmonically on a rigid slab, with imaginary modes and those under 50 cm⁻¹ raised to that, which understates the entropy of what is loosely bound.", "°C": [200, 300, 400], "forward": {"rev-vdW-DF2_zero_point_change_to_the_top_eV": -0.23, "rev-vdW-DF2_prefactor_over_the_top_at_300_°C_per_s": "6.6e+12", "log10_rate_constant_per_s": {"rev-vdW-DF2": [0.8, 3.0, 4.5], "r²SCAN+rVV10": [-0.6, 1.8, 3.5], "optB88-vdW": [0.8, 3.0, 4.5], "RPBE": [0.3, 2.5, 4.1], "range": [1.4, 1.2, 1.0], "range_without_RPBE": [1.4, 1.2, 1.0]}}, "backward": {"rev-vdW-DF2_zero_point_change_to_the_top_eV": -0.08, "rev-vdW-DF2_prefactor_over_the_top_at_300_°C_per_s": "1.0e+13", "log10_rate_constant_per_s": {"rev-vdW-DF2": [-2.7, 0.1, 2.1], "r²SCAN+rVV10": [-3.9, -0.9, 1.2], "optB88-vdW": [-3.8, -0.8, 1.3], "RPBE": [-2.6, 0.2, 2.1], "range": [1.3, 1.1, 0.9], "range_without_RPBE": [1.2, 1.0, 0.9]}}}, "in_rev-vdW-DF2": {"apart": {"CHCHNH*": "C to 2 Al; N to 2 Al", "CHCHN*": "C to 2 Al; N to 2 Al", "H*": "H to 1 Al"}, "along_the_path": {"before": {"eV_against_the_top_on_the_structures_mesh": -1.35, "parting_N5–H6_Å": 1.03, "bonded": "C to 2 Al; N to 2 Al"}, "top": {"eV_against_the_top_on_the_structures_mesh": 0.0, "parting_N5–H6_Å": 1.51, "bonded": "C to 2 Al; N to 2 Al"}, "after": {"eV_against_the_top_on_the_structures_mesh": -1.41, "parting_N5–H6_Å": 3.43, "bonded": "C to 2 Al; N to 2 Al; H to 1 Al"}}, "at_the_top": {"bonds_to_the_slab_Å": {"C1–Al(s)": [2.05, 2.19], "N5–Al(s)": [1.94, 1.99]}, "own_bonds_Å": {"C1–H2": 1.1, "C1–C3": 1.41, "C3–H4": 1.1, "C3–N5": 1.37}, "bader_charge_e": -2.38, "bader_charges_e": {"C1": -1.05, "H2": 0.02, "C3": 0.39, "H4": 0.04, "N5": -1.61, "H6": -0.17}, "work_function_eV": {"clean": 4.22, "with_it": 4.01}, "largest_move_of_a_slab_atom_Å": 0.24, "wavenumbers_cm-1": "1548i 194 220 286 342 405 436 619 661 783 898 968 1018 1214 1238 1362 2938 2975", "structure_Å": "C1 0.00 0.00 1.66; H2 -0.51 0.60 2.43; C3 1.30 -0.40 2.05; H4 1.77 0.06 2.93; N5 2.08 -1.27 1.34; H6 3.56 -1.54 1.45; Al(s) -1.04 -0.86 0.12; Al(s) 0.45 1.37 0.02; Al(s) 1.41 -2.45 -0.05; Al(s) 2.92 -0.22 -0.13"}}, "run_times": ["a search for a fragment's poses with the learned potential PET-MAD (90 atoms): 520 s on 16 vCPUs (AMD EPYC).", "a search for a step's saddles with the learned potential PET-MAD (90 atoms): 936 s on 16 vCPUs (AMD EPYC).", "rev-vdW-DF2 search for a saddle and its ends in our DFT code, with the learned potential PET-MAD choosing the steps (90 atoms): 1,122 s on 16 vCPUs (Intel Xeon).", "rev-vdW-DF2 relaxation of a slab in our DFT code (84 atoms): 53 s on 16 vCPUs (Intel Xeon).", "rev-vdW-DF2 single point on a slab in our DFT code, with a search for lower electronic states, 3 runs (84 to 90 atoms): 25 to 516 s each on 16 vCPUs (AMD EPYC, Intel Xeon).", "r²SCAN+rVV10 single point on a slab in our DFT code, with a search for lower electronic states, 2 runs (84 to 90 atoms): 150 to 214 s each on 16 vCPUs (Intel Xeon).", "optB88-vdW single point on a slab in our DFT code, with a search for lower electronic states, 2 runs (84 to 90 atoms): 37 to 43 s each on 16 vCPUs (AMD EPYC).", "RPBE single point on a slab in our DFT code, with a search for lower electronic states, 2 runs (84 to 90 atoms): 23 to 58 s each on 16 vCPUs (AMD EPYC, Intel Xeon).", "searches for saddles and their ends with a learned potential, and not DFT (90 atoms): 7 s on one shared H100.", "rev-vdW-DF2 force constants of an adsorbate by finite differences in our DFT code (90 atoms): 663 s on 16 vCPUs (Intel Xeon)."]}